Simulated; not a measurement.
{"reaction": "[Sn(NH₂OH)(H₂O)₄]²⁺ ⇌ [Sn(NH₂OH)(OH)(H₂O)₂]⁺ + H₂O + H⁺", "what": "Loss of a proton from Sn(II) with 1 × hydroxylamine, at a net charge of +2", "ligand": {"name": "hydroxylamine", "as_a_neutral_molecule": "NH₂OH", "SMILES_without_its_movable_protons,_and_with_its_donors_numbered": "[NH2:1][O-:2]"}, "about": "An equilibrium in water at 25 °C and infinite dilution, of the sort that decides what wet etches, cleans and polishes dissolve and keep in solution. A complex here has one central atom, and is given in its lowest form found, with whatever number of bound waters that has. Ions and ligands are crossed to fill series, so many of these species would really precipitate, polymerise or react further, or form too slowly to be seen, and none of that is considered.", "series": ["Loss of a proton from M(II) with 1 × hydroxylamine, at a net charge of +2", "Loss of a proton from Sn(II) with 1 × L, at a net charge of +2", "Loss of a proton from Sn(II) with n × hydroxylamine, at a net charge of +2", "Loss of a proton from Sn(II) with 1 × hydroxylamine, at a net charge of q"], "method": {"solvent": "There are two models of the water, both inside a continuum. The fuller one gives each solute 12 explicit outer waters, beyond any that are bound to its centre. The other has no outer waters. The continuum has no hydrogen bonds, and hydrates small or highly charged ions too weakly, so without outer waters a reaction that neutralises charge is often too favourable by many powers of ten.", "structures": "The learned potential OrbMol-v2, with a cheap continuum and corrections from DFT, searched the number of bound waters, the donors, the protons' places, the shape and the conformation. The lowest forms were then relaxed in B3LYP-D4 by PySCF, in C-PCM water with SMD's radii, with def2-SVP on H to F, def2-TZVP on heavier atoms (less the main groups' f functions), and diffuse functions on N, chalcogens and halogens. They were ranked by their free energy in ωB97M-V, the main method, less 8 kJ/mol for each bound water, which is our estimate of its gain from outer waters. The lowest was given outer waters, as were any close second and any likely form with one or two more bound waters, which may last only among outer ones. The lowest of those was then taken, by that method and the potential's vibrations, or by DFT's own where those were in doubt. It's used in every method. The model with no outer waters uses the form from which that cluster was begun, which needn't be its own lowest. Except under its clusters, a species is described below as it is with no outer waters.", "outer_waters": "The learned potential searched about 250 arrangements of the outer waters on that form, and B3LYP-D4 relaxed the whole of the likeliest cluster in which the solute keeps its protons and ligands. Its vibrations are from one-sided differences of DFT's forces, less the potential's estimate of their anharmonic error. A solute X has the chemical potential of X(H₂O)₁₂, less that of (H₂O)₁₂ at a twelfth of the liquid's concentration. One minimum so stands for the liquid's many arrangements. Bound waters may come off as it relaxes, which leaves more than 12 outer ones, and those further ones are subtracted at water's own chemical potential. The solute's conformation isn't searched again among the waters, so it may keep an inner hydrogen bond that they would really open. A free ligand, or an ion with only water's ligands, usually has the mean of two or three independent searches. Any CCSD(T) value with outer waters is ωB97M-V's, plus what CCSD(T) changes in the reaction without them, in which each proton is for this counted as H₃O⁺ less H₂O. There is none if a species has another form among the waters.", "free_energies": "All methods share the terms for nuclear motion: a rigid rotor with B3LYP-D4's unscaled harmonic vibrations, from differences of its forces, with Grimme's free-rotor entropy for modes under about 100 cm⁻¹. Small imaginary wavenumbers, which waters' nearly free turns often give, count as real. The terms include the spin's multiplicity and the symmetry number, which for a complex and its clusters is that of its donors on the nearest ideal polyhedron, halved if it's chiral and its ligand isn't. A linear complex has the whole molecule's, if that is larger. Other forms, conformers and orbital degeneracy aren't counted. Solutes are at 1 mol/L, and water is the pure liquid.", "energies": "Final energies are single points by PySCF, in the def2-TZVPD basis with density fitting, in SMD's continuum of water at 25 °C, with SMD18's radii for Br and I and at least 2 Å for each metal. Elements past Kr have def2's scalar-relativistic core potentials, and there is no other relativity, no spin–orbit coupling and no counterpoise correction. The second continuum is C-PCM, with 1.2 times the van der Waals radii (1.32 Å for H, and at least 2.4 Å for metals) and no surface tensions. The values in a vacuum are on the same structures. There most ions with two or more negative charges don't bind their last electrons, which only the basis holds in. CCSD(T) is a composite estimate of its basis limit in a vacuum, with ωB97M-V's solvation energy added: Hartree–Fock in quadruple zeta, MP2's correlation extrapolated from triple and quadruple zeta (both by PySCF), and Psi4's DLPNO-CCSD(T) less its local MP2 in triple zeta, with its normal cut-offs, but for a tight one on pairs and looser ones on triples. The bases are jun-cc-pV(n+d)Z for H, B to F and Al to Cl, cc-pwCVnZ for the d block, and aug-cc-pwCVnZ less its highest diffuse shell for the heavier p block, with core potentials from Cu on. The d block's outer cores and the heavier p block's d shells are correlated, and other cores are frozen. On 14 small reactions of ours, the local approximation was 0.014 eV (0.6% of their mean size) from canonical CCSD(T) on average, and at most 0.04 eV (3%), and bound every complex a little too weakly.", "water": "With outer waters, a water molecule's chemical potential is the step from (H₂O)₁₂ to (H₂O)₁₃, by the means of about 16 searches of each. Without them, it's that of one molecule in the continuum, at 55.34 mol/L.", "protons": "With outer waters, the proton's chemical potential is calculated, as the step from (H₂O)₁₂ to H⁺(H₂O)₁₂. Without them it isn't calculated: its hydration free energy is −1112.5 kJ/mol, which Tissandier and colleagues derived from measurements (as given by Kelly, Cramer and Truhlar, J. Phys. Chem. B 111, 408).", "properties": "Charges, spins and Wiberg's bond orders are of ωB97M-V's orbitals in SMD, in intrinsic atomic orbitals that are built on the free atoms' Hartree–Fock orbitals. The frontier levels are that calculation's too, where the lowest empty one is often a diffuse state, and the dipole is about the centre of mass.", "tests": "Of 464 species that were searched again with twice the starts, 13 came out over 14 kJ/mol lower with outer waters, which is 2.5 powers of ten in a constant, and 13 as much higher. The largest fall was 25 kJ/mol. Of 925 searches of outer waters on ions that had several, 1 ended over 25 kJ/mol above their middle one, or the lower of two. Such a stray is left out, but wouldn't be noticed in a complex with a ligand, which nearly always has only one. In 189 reactions with no outer waters, ωB97M-V/def2-QZVPPD was 2.9 kJ/mol from the main method on average (4.2% of their free energies' mean size). In 189 reactions with no outer waters, ωB97M-V by Psi4 was 0.9 kJ/mol from the main method on average (1.3% of their free energies' mean size).", "runs": "The runs below include those on rival forms, whose warnings needn't apply to the forms that are used."}, "results": [{"model": "with 12 outer waters", "equation": "[Sn(NH₂OH)(H₂O)₄]²⁺ ⇌ [Sn(NH₂OH)(OH)(H₂O)₂]⁺ + H₂O + H⁺", "known_error": "Against 183 pKa values of complexes and oxoacids that were measured, or follow from measured constants, ωB97M-V's values with 12 outer waters were 1.6 powers of ten off on average (26% of their mean size), with a mean error of −0.3. The other methods' average misses were: PBE0-D3(BJ) 2.2, r²SCAN-D4 2.6, CCSD(T) 2.1 (on 81). Between like-charged cases that differ only in the ion or the ligand, the 1548 changes were off by 55% of their measured mean size, and 90% of the 1221 of a power of ten or more had the right sign. Within one oxidation state, the 563 changes were off by 80% of their measured mean size, and 85% of the 362 of a power of ten or more had the right sign. The check of ωB97M-V, whose marks were 2 powers of ten, 50% and 85%, was missed. For the 27 with this case's charges, the mean error was −0.4, with a standard deviation of 1.6. For the 5 with this ion, the mean error was −0.6, with a standard deviation of 1.8. Too few have this ligand to give an error for those.", "scatter": "Independent searches of one solute's outer waters scatter by about 6 kJ/mol, which here is a standard deviation of about 1.4 in the value.", "pKa": {"ωB97M-V": 1.8, "PBE0-D3(BJ)": -0.1, "r²SCAN-D4": -0.4, "CCSD(T)": 0.8}, "agreement": "The 4 methods differ in sign, and span 2.2, or 122% of ωB97M-V's value. They share the structures and the model of the water, whose errors aren't in that spread."}, {"model": "with no outer waters", "equation": "[Sn(NH₂OH)(H₂O)₄]²⁺ ⇌ [Sn(NH₂OH)(OH)(H₂O)₂]⁺ + H₂O + H⁺", "known_error": "Against 184 pKa values of complexes and oxoacids that were measured, or follow from measured constants, ωB97M-V's values with no outer waters were 3.7 powers of ten off on average (61% of their mean size), with a mean error of −1.6. The other methods' average misses were: PBE0-D3(BJ) 3.7, r²SCAN-D4 3.6, LC-ωPBE-D3(BJ) 3.8, CCSD(T) 4.3 (on 98). Between like-charged cases that differ only in the ion or the ligand, the 1583 changes were off by 91% of their measured mean size, and 87% of the 1256 of a power of ten or more had the right sign. Within one oxidation state, the 564 changes were off by 118% of their measured mean size, and 85% of the 363 of a power of ten or more had the right sign. The check of ωB97M-V, whose marks were 2 powers of ten, 50% and 85%, was missed. For the 27 with this case's charges, the mean error was −3.1, with a standard deviation of 2.6. For the 5 with this ion, the mean error was −3.4, with a standard deviation of 1.6. Too few have this ligand to give an error for those.", "pKa": {"ωB97M-V": -2.0, "PBE0-D3(BJ)": 0.1, "r²SCAN-D4": -1.0, "LC-ωPBE-D3(BJ)": -0.4, "CCSD(T)": -1.4}, "agreement": "The 5 methods differ in sign, and span 2.1, or 105% of ωB97M-V's value. They share the structures and the model of the water, whose errors aren't in that spread.", "in_another_continuum": {"ωB97M-V in C-PCM": -4.5}}], "free_energy's_parts_kJ_per_mol": {"ωB97M-V energy in a vacuum": 646.0, "ωB97M-V SMD solvation": 531.8, "the protons' cited hydration": -1112.5, "B3LYP-D4 nuclear motion, with spin and symmetry": -76.7, "total with no outer waters": -11.4, "ωB97M-V change to the model with outer waters": 21.7, "total with 12 outer waters": 10.2}, "species": [{"species": "[Sn(NH₂OH)(H₂O)₄]²⁺", "spin": "singlet", "coordination_number": 5, "shape": "irregular, and nearest to square pyramidal", "bonds_to_the_centre": [{"donor": "O on N of NH₂OH", "B3LYP-D4_lengths_Å": [2.171], "ωB97M-V_bond_orders": [0.5]}, {"donor": "H₂O", "B3LYP-D4_lengths_Å": [2.426, 2.502, 2.513, 2.728], "ωB97M-V_bond_orders": [0.28, 0.24, 0.23, 0.15]}], "ωB97M-V_charges_e": {"Sn": 1.2, "NH₂OH": 0.26, "H₂O, on average": 0.14}, "the_ligands'_movable_protons_are_on": {"amine N": 1}, "most_positive_proton": {"on": "O", "ωB97M-V_charge_e": 0.435, "B3LYP-D4_bond_length_Å": 0.973}, "ωB97M-V_levels_eV": {"highest filled": -9.979, "lowest empty": 0.491}, "ωB97M-V_dipole_D": 8.71, "ωB97M-V_SMD_solvation_energy_kJ_per_mol": -875.8, "CCSD_T1_diagnostic": 0.0122, "B3LYP-D4_zero_point_energy_kJ_per_mol": 365.9, "symmetry_number": 4, "searched": {"relaxations by the learned potential": 528, "constitutions ranked by DFT": 63, "forms that DFT began to relax": 13}, "other_forms": [{"form": "[Sn(NH₂OH)(H₂O)₅]²⁺", "spin": "singlet", "shape": "pentagonal pyramidal", "donors": {"O on N of NH₂OH": 1, "H₂O": 5}, "the_ligands'_movable_protons_are_on": {"amine N": 1}, "free_energy_above_it_with_no_outer_waters_kJ_per_mol": {"ωB97M-V": 6.3, "PBE0-D3(BJ)": 7.5, "r²SCAN-D4": 4.6, "LC-ωPBE-D3(BJ)": 9.9}}, {"form": "[Sn(NH₂OH)(H₂O)₃]²⁺", "spin": "singlet", "shape": "seesaw", "donors": {"O on N of NH₂OH": 1, "H₂O": 3}, "the_ligands'_movable_protons_are_on": {"amine N": 1}, "free_energy_above_it_with_no_outer_waters_kJ_per_mol": {"ωB97M-V": -0.7, "PBE0-D3(BJ)": -0.9, "r²SCAN-D4": 1.2, "LC-ωPBE-D3(BJ)": -4.1}}], "B3LYP-D4_harmonic_wavenumbers_cm⁻¹": "36i 43 71 83 95 97 105 112 115 124 147 157 178 200 203 252 266 292 310 352 382 386 396 416 497 499 543 1067 1208 1216 1519 1553 1569 1572 1572 1575 1608 3252 3399 3468 3730 3738 3739 3753 3809 3817 3820 3834", "B3LYP-D4_atoms_Å": "Sn 0.000 0.000 0.000; N -0.568 -0.361 -3.007; O 0.377 -0.662 -2.033; H -1.518 -0.627 -2.675; H -0.580 0.649 -3.220; O 1.821 -1.729 0.095; O -2.403 -0.843 -0.977; O -0.984 1.901 -1.295; O 1.939 1.381 -0.466; H -0.347 -0.881 -3.867; H 2.333 -1.817 -0.727; H 2.479 -1.542 0.786; H -3.147 -0.267 -0.737; H -2.647 -1.726 -0.654; H -1.902 2.112 -1.057; H -0.486 2.726 -1.168; H 2.124 1.477 -1.416; H 1.886 2.288 -0.118", "its_clusters_with_outer_waters": [{"hydrogen_bonds_given_to_the_outer_waters": 9, "hydrogen_bonds_taken_from_them": 2, "ωB97M-V_charge_on_them_e": 0.47, "B3LYP-D4_bonds_to_the_centre_Å": {"O on N of NH₂OH": [2.237], "H₂O": [2.336, 2.39, 2.601, 2.818]}, "ωB97M-V_chemical_potential_less_that_with_no_outer_waters_kJ_per_mol": -7.8}], "the_first_cluster's_B3LYP-D4_atoms_Å": "Sn 0.000 0.000 0.000; N -1.283 0.356 -2.857; O -0.154 -0.181 -2.225; H -2.111 0.146 -2.253; H -1.183 1.381 -2.972; O 2.102 -1.367 -0.693; O -2.660 -0.601 -0.712; O -1.235 2.039 -0.171; O 1.707 1.536 -0.428; H -1.411 -0.119 -3.781; H 1.925 -2.296 -0.997; H 2.577 -0.945 -1.426; H -3.326 -0.037 -0.268; H -3.038 -1.483 -0.919; H -2.207 1.942 0.001; H -1.126 2.546 -1.006; H 2.053 1.377 -1.349; H 1.457 2.500 -0.409; O -0.734 3.318 -2.592; H -0.056 3.241 -3.316; H -1.420 3.913 -2.930; O -0.062 1.167 -6.223; H -1.000 1.061 -5.998; H 0.324 0.295 -6.040; O 1.124 2.916 -4.501; H 0.703 2.341 -5.190; H 1.526 3.660 -4.974; O -1.731 -1.384 -5.042; H -1.672 -1.220 -5.995; H -2.662 -1.676 -4.868; O -3.846 1.573 0.451; H -3.969 1.648 1.431; H -4.551 2.103 0.050; O 2.260 0.872 -2.986; H 1.392 0.413 -2.902; H 2.049 1.654 -3.542; O 1.052 4.159 -0.574; H 0.422 4.067 -1.321; H 1.791 4.679 -0.926; O 1.544 -3.898 -1.549; H 2.238 -4.246 -2.130; H 0.797 -3.659 -2.148; O -0.608 -2.815 -2.834; H -0.365 -1.910 -2.519; H -0.829 -2.659 -3.773; O -4.195 -2.272 -4.268; H -3.937 -2.583 -3.367; H -4.843 -1.567 -4.116; O -3.151 -3.058 -1.836; H -3.339 -3.922 -1.440; H -2.208 -3.090 -2.139; O -4.030 1.673 3.169; H -3.646 2.483 3.541; H -4.934 1.649 3.523"}, {"species": "[Sn(NH₂OH)(OH)(H₂O)₂]⁺", "spin": "singlet", "coordination_number": 4, "shape": "distorted seesaw", "opposite_each_other": ["H₂O and H₂O"], "bonds_to_the_centre": [{"donor": "O on N of NH₂OH", "B3LYP-D4_lengths_Å": [2.202], "ωB97M-V_bond_orders": [0.47]}, {"donor": "OH", "B3LYP-D4_lengths_Å": [2.104], "ωB97M-V_bond_orders": [0.6]}, {"donor": "H₂O", "B3LYP-D4_lengths_Å": [2.532, 2.575], "ωB97M-V_bond_orders": [0.22, 0.21]}], "ωB97M-V_charges_e": {"Sn": 1.13, "NH₂OH": 0.2, "H₂O, on average": 0.12, "OH": -0.56}, "the_ligands'_movable_protons_are_on": {"amine N": 1}, "most_positive_proton": {"on": "O", "ωB97M-V_charge_e": 0.428, "B3LYP-D4_bond_length_Å": 0.972}, "ωB97M-V_levels_eV": {"highest filled": -9.563, "lowest empty": 0.59}, "ωB97M-V_dipole_D": 6.54, "ωB97M-V_SMD_solvation_energy_kJ_per_mol": -313.2, "CCSD_T1_diagnostic": 0.0137, "B3LYP-D4_zero_point_energy_kJ_per_mol": 272.1, "symmetry_number": 1, "searched": {"relaxations by the learned potential": 176, "constitutions ranked by DFT": 28, "forms that DFT began to relax": 9}, "other_forms": [{"form": "[Sn(NH₂OH)(OH)(H₂O)₂]⁺", "spin": "singlet", "shape": "seesaw", "donors": {"amine N of NH₂OH": 1, "OH": 1, "H₂O": 2}, "the_ligands'_movable_protons_are_on": {"O on N": 1}, "free_energy_above_it_with_no_outer_waters_kJ_per_mol": {"ωB97M-V": 1.9, "PBE0-D3(BJ)": 1.5, "r²SCAN-D4": 3.1, "LC-ωPBE-D3(BJ)": 2.9}}, {"form": "[Sn(NH₂OH)(OH)(H₂O)]⁺", "spin": "singlet", "shape": "trigonal pyramidal", "donors": {"O on N of NH₂OH": 1, "OH": 1, "H₂O": 1}, "the_ligands'_movable_protons_are_on": {"amine N": 1}, "free_energy_above_it_with_no_outer_waters_kJ_per_mol": {"ωB97M-V": -3.8, "PBE0-D3(BJ)": -3.9, "r²SCAN-D4": -1.4, "LC-ωPBE-D3(BJ)": -6.2}}], "B3LYP-D4_harmonic_wavenumbers_cm⁻¹": "22i 54 70 82 107 130 147 168 210 233 266 281 365 373 393 399 451 459 498 733 1042 1204 1235 1504 1570 1578 1579 1604 2939 3406 3469 3741 3744 3790 3819 3823", "B3LYP-D4_atoms_Å": "Sn 0.000 0.000 0.000; N -2.999 0.494 0.190; O -2.062 0.104 -0.764; H -2.488 0.666 1.101; H -3.708 -0.241 0.328; O -0.855 -2.241 0.811; O -0.890 0.562 1.822; O -0.092 2.532 -0.460; H -0.589 1.432 2.129; H 0.775 2.956 -0.349; H -0.137 -2.824 1.108; H -0.676 2.994 0.165; H -1.431 -2.140 1.588; H -3.481 1.357 -0.102", "forms_compared_with_outer_waters": {"about": "Each is from its own search, and as DFT left it. Their free energies are by ωB97M-V and the learned potential's vibrations, and are unsure by about 10 kJ/mol. ", "forms": [{"form": "[Sn(NH₂OH)(OH)(H₂O)₂]⁺", "spin": "singlet", "shape": "seesaw", "donors": {"O on N of NH₂OH": 1, "H₂O": 2, "OH": 1}, "the_ligands'_movable_protons_are_on": {"amine N": 1}, "free_energy_kJ_per_mol": 0}, {"form": "[Sn(NH₂OH)(OH)(H₂O)₃]⁺", "spin": "singlet", "shape": "square pyramidal", "donors": {"O on N of NH₂OH": 1, "H₂O": 3, "OH": 1}, "the_ligands'_movable_protons_are_on": {"amine N": 1}, "free_energy_kJ_per_mol": 3}, {"form": "[Sn(NH₂OH)(OH)(H₂O)₂]⁺", "spin": "singlet", "shape": "seesaw", "donors": {"amine N of NH₂OH": 1, "OH": 1, "H₂O": 2}, "the_ligands'_movable_protons_are_on": {"O on N": 1}, "free_energy_kJ_per_mol": 8}]}, "its_clusters_with_outer_waters": [{"hydrogen_bonds_given_to_the_outer_waters": 7, "hydrogen_bonds_taken_from_them": 4, "ωB97M-V_charge_on_them_e": 0.14, "B3LYP-D4_bonds_to_the_centre_Å": {"O on N of NH₂OH": [2.233], "OH": [2.111], "H₂O": [2.421, 2.646]}, "ωB97M-V_chemical_potential_less_that_with_no_outer_waters_kJ_per_mol": -2.3}], "the_first_cluster's_B3LYP-D4_atoms_Å": "Sn 0.000 0.000 0.000; N -2.955 0.790 -0.308; O -1.914 0.302 -1.110; H -2.521 1.170 0.568; H -3.601 0.008 -0.070; O -1.564 -1.685 1.311; O -0.905 1.249 1.441; O 0.567 1.998 -1.246; H -0.646 2.193 1.393; H 1.279 2.487 -0.759; H -1.094 -2.558 1.284; H -0.190 2.631 -1.286; H -1.538 -1.353 2.240; H -3.458 1.546 -0.820; O -1.373 3.996 -1.406; H -1.106 4.108 -2.348; H -2.301 3.682 -1.470; O -2.209 1.379 -3.642; H -1.975 0.998 -2.763; H -2.591 0.620 -4.141; O -0.468 -3.609 -1.809; H -1.290 -3.086 -1.989; H -0.530 -4.387 -2.383; O -2.684 -2.038 -2.224; H -3.375 -2.279 -1.579; H -2.355 -1.174 -1.860; O -4.069 -1.799 0.259; H -3.213 -1.879 0.750; H -4.765 -2.026 0.894; O -3.265 -0.964 -4.709; H -3.167 -1.438 -3.848; H -4.221 -0.918 -4.863; O -1.424 -0.180 3.613; H -2.291 0.056 3.975; H -1.244 0.489 2.893; O -0.880 3.750 -4.124; H 0.046 3.590 -4.358; H -1.290 2.855 -4.070; O 2.254 3.388 0.389; H 1.436 3.781 0.776; H 2.736 4.132 -0.001; O -0.294 4.048 1.143; H -0.715 4.187 0.264; H -0.635 4.747 1.720; O -3.851 2.848 -2.013; H -3.469 2.401 -2.806; H -4.713 3.205 -2.276; O -0.258 -4.018 0.877; H -0.336 -3.960 -0.110; H -0.751 -4.814 1.125"}], "run_times": ["a search by a learned potential (OrbMol-v2, with a cheap continuum), with single points by B3LYP-D4 in C-PCM water in PySCF, 2 runs (3 to 18 atoms): 18 to 254 s each on 8 vCPUs (AMD EPYC).", "relaxation of the likeliest forms by B3LYP-D4 in C-PCM water, in PySCF, 3 runs (17 to 21 atoms): 291 to 450 s each on 8 vCPUs (AMD EPYC).", "a search by a learned potential (OrbMol-v2, with a cheap continuum), with single points and forces by B3LYP-D4 in C-PCM water in PySCF, 3 runs (17 to 21 atoms): 304 to 365 s each on 8 vCPUs (AMD EPYC, Intel Xeon).", "relaxation of the likeliest forms by B3LYP-D4 in C-PCM water, in PySCF (3 atoms): 17 s on 4 vCPUs (AMD EPYC).", "vibrations by B3LYP-D4 in C-PCM water, in PySCF, 4 runs (3 to 14 atoms): 5 to 454 s each on 4 vCPUs (AMD EPYC).", "def2-TZVPD single points in PySCF, in four functionals in SMD water, and in ωB97M-V also in C-PCM and a vacuum, 11 runs (3 to 21 atoms): 11 to 460 s each on 4 vCPUs (AMD EPYC, Intel Xeon).", "vibrations by B3LYP-D4 in C-PCM water, in PySCF, 3 runs (15 to 21 atoms): 177 to 381 s each on 16 vCPUs (AMD EPYC).", "a search of outer waters by a learned potential (OrbMol-v2, with a cheap continuum), 5 runs (50 to 57 atoms): 465 to 1,145 s each on 32 vCPUs (AMD EPYC, Intel Xeon).", "relaxation with outer waters by B3LYP-D4 in C-PCM water, in PySCF, 5 runs (50 to 57 atoms): 591 to 2,118 s each on 16 vCPUs (AMD EPYC, Intel Xeon).", "def2-TZVPD single points in PySCF, in three functionals in SMD water (57 atoms): 741 s on 32 vCPUs (AMD EPYC).", "def2-TZVPD single points in PySCF, in three functionals in SMD water, 4 runs (50 to 54 atoms): 881 to 1,187 s each on 16 vCPUs (AMD EPYC, Intel Xeon).", "vibrations with outer waters by B3LYP-D4 in C-PCM water, in PySCF, 6 runs (50 to 57 atoms): 1,346 to 2,657 s each on 32 vCPUs (AMD EPYC, Intel Xeon).", "a search for forms with more bound waters by a learned potential (OrbMol-v2, with a cheap continuum), with single points by B3LYP-D4 in C-PCM water in PySCF (17 atoms): 39 s on 8 vCPUs (AMD EPYC)."]}